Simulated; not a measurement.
{"formula": "Cs3NaNp2Se6", "space_group": "C2/m", "property": "effective masses", "method": {"name": "r²SCAN+rVV10 without spin–orbit coupling or phonons, as the bare bands' conductivity masses, averaged over each edge's carriers at 300 K", "program": "The DFT code and BoltzTraP2 26.3.1"}, "notes": ["A carrier's mass is the harmonic mean over directions.", "The distance to the next band is the least at one k-point, among the states within 0.1 eV of the edge.", "The masses are averaged over magnetic domains.", "The moments are held in their order, which a real crystal may have lost at 300 K. Another order, even of nearly the same energy, can halve or double a heavy mass.", "Values are capped at 50 mₑ. A heavier mass is only rough, and the interpolation's noise can make it far too light.", "In reality an actinide's 5f bands are much changed by spin–orbit coupling and by correlation, which are left out, so the figures for any edge that is made of them are only a rough guide.", "The remaining notes are on the crystal's structure and ground state.", "A partly filled 5f shell has several states in r²SCAN, and a calculation can end in one that is up to 0.1 eV per atom above the lowest, with another gap and another ranking of the magnetic orders.", "The ground state's moments on neptunium are the spins alone, without the orbital moments that spin–orbit coupling brings. The real moments on neptunium, and their order, may be quite different, or they may vanish.", "r²SCAN puts the filled 5f levels of neptunium too high and the empty ones too low, so the real gap may be much wider than r²SCAN's.", "With spin–orbit coupling a gap in r²SCAN+rVV10 is usually too narrow, so it needn't be nearer the real one than the gap without.", "r²SCAN+rVV10 can choose the wrong magnetic order, or give one to a crystal that really has none."], "caution": "Some of these results are doubtful; see the notes after them.", "structure": {"cell": {"a": 7.426, "b": 12.865, "c": 8.618, "beta": 106.46}, "sites": [["Cs", "2a", 0, 0, 0], ["Cs", "4g", 0, 0.3451, 0], ["Na", "2d", 0, 0.5, 0.5], ["Np", "4h", 0, 0.1675, 0.5], ["Se", "4i", 0.205, 0, 0.6823], ["Se", "8j", 0.2425, 0.3204, 0.6899]], "relaxed_in": "r²SCAN+rVV10", "starting_structure": "a calculated one from the Alexandria database"}, "values": {"electron_mass_mₑ": "over 50", "electron_masses_by_direction_mₑ": {"along b": "over 50", "along a": "over 50", "normal to the ab plane": "over 50"}, "electron_density_of_states_mass_mₑ": 15, "effective_density_of_conduction_states_at_300_K_per_cm3": 1.5e+21, "distance_to_the_next_conduction_band_of_its_spin_eV": 0.07, "hole_mass_mₑ": 16, "hole_masses_by_direction_mₑ": {"along b": 9.0, "along a": 17, "normal to the ab plane": "over 50"}, "hole_density_of_states_mass_mₑ": 7.9, "effective_density_of_valence_states_at_300_K_per_cm3": 5.6e+20, "distance_to_the_next_valence_band_of_its_spin_eV": 0.02}, "ground_state": {"method": "r²SCAN+rVV10", "program": "dft", "energy_above_hull_meV_per_atom": 0, "magnetic_order": "antiferromagnetic"}, "notes_on_the_results": {"notes": ["Electrons: 55 mₑ along b, 100 along a and 1600 normal to the ab plane, with a harmonic mean of 110. Their density-of-states mass, with all bands and valleys, is 15.1 mₑ. At the edge's own wavevector, the next band of its spin lies 0.12 eV higher. Among the states within 0.1 eV of the edge, that vertical distance falls to about 0.07 eV.", "Holes: 9.02 mₑ along b, 16.6 along a and 82 normal to the ab plane, with a harmonic mean of 16.4. Their density-of-states mass, with all bands and valleys, is 7.93 mₑ. At the edge's own wavevector, the next band of its spin lies 0.11 eV lower. Among the states within 0.1 eV of the edge, that vertical distance falls to about 0.02 eV.", "The gap of these bands, 1.17 eV, is well under HSE06's, 2.31, so their edges may be other states than the real ones, or have other shapes.", "The magnetic cell is twice as large as the crystal's primitive cell. That folds the bands, so the next band can be the same one, brought from another wavevector.", "The remaining notes are on the crystal's structure and ground state.", "The ground state's band edges weren't searched for again with spin–orbit coupling, so its gap with that may be too wide."], "on_the_method": {"known_error": "We have no test on magnets or on bands as narrow as its electrons' and holes', whose masses depend strongly on the functional, and whose real carriers often hop as small polarons."}}, "run_times": {"this_property": ["r²SCAN+rVV10 single point with band energies, 4 runs (24 atoms, 60 k-points, spin-polarised): from 11 min (bands at 43 k-points) to 44 min (bands at 320 k-points) on 16 vCPUs, summing to 1.7 h.", "BoltzTraP2, band interpolation and Boltzmann transport (24 atoms, 26 bands, 177 irreducible k-points): 5 s on 4 vCPUs (Intel Xeon).", "Together these used 27 vCPU-hours."]}}